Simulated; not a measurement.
{"material": "amorphous SiO₂/largely crystalline HfO₂ with an oxide layer of 75% Ta and 25% Mg", "family": "dipole layers between amorphous silica and largely crystalline hafnia", "design": {"dopant": "Mg", "codopant": "Ta", "share": 75}, "added_cations_1e14_per_cm2": {"Mg": 1.81, "Ta": 5.44}, "method": "Learned potentials made this structure. NEP89 quenched the two films, and PET-MAD relaxed them, and then, with every mass set to 25 u, melted the middle of the stack at 5000 K, held it at 3200 K for 4.5 ps, cooled it to 1400 K in 9 ps and then to 100 K, and relaxed it. r²SCAN at 500 eV (PAW, Γ point, dipole correction) then relaxed it for up to 12 steps, towards 0.12 eV/Å. Atoms tagged 0 stayed where the potentials put them, and those tagged 2 moved as one body. The undoped stacks' and crystalline oxides' values were calculated beforehand in the DFT code, with the same PAW files. A threshold shift is the vacuum step of a blank, which is the same stack with a layer of HfO₂, less this stack's.", "check_against_measurements": "This method missed its check: for six elements, differences between mean shifts were 0.32 V off, where 0.25 was allowed and predicting no change gives 0.44. That supports a large change's direction, and not its size. The other quantities are unchecked.", "limits": "There is no silicon channel, gate metal or fixed charge, and the layer was put at the interface by hand. The potentials have no explicit long-range electrostatics. PET-MAD's energies favour large dipoles more than r²SCAN's do, so it probably exaggerates differences between layers. The slab's free faces can set its gap. The melt's height is fixed by an assumed volume for each oxide, which the added thickness mostly repeats.", "note": "This is one small glass. Its step scatters from glass to glass by 0.6 to 1.2 V, depending on the layer, so only the mean of many is a prediction. A state's shares are as the DFT code divides it among the atoms, and another division would give other shares.", "zero_of_the_shifts": "The blank only adds HfO₂ to HfO₂, which should shift nothing, yet its vacuum step lies 0.26 ± 0.05 V from that of the stack with no layer, for an unknown cause. So the zero of these shifts is unsure by about that much, and those from the blank were mostly more negative than the measured ones. This layer's mean shift is negative from the blank and positive from the stack with no layer, so the calculation doesn't show which way it moves a threshold.", "threshold_shift_of_all_cells_V": {"mean": -0.148, "standard_error": 0.067, "cells": 127, "mean_from_the_stack_with_no_layer": 0.116}, "r2SCAN": {"vacuum_step_hafnia_less_silica_eV": -1.058, "slab_gap_eV": 3.771, "highest_filled_state_shares": {"O": 0.95, "Si": 0.0, "Hf": 0.05, "Ta": 0.0, "Mg": 0.0}, "lowest_empty_state_shares": {"O": 0.36, "Si": 0.0, "Hf": 0.45, "Ta": 0.18, "Mg": 0.0}, "threshold_shift_V": 0.142, "largest_force_left_eV_per_angstrom": 0.109, "dopants": {"Mg": {"effective_coordination_number": 4.39, "oxygen_bond_angstrom": 2.02, "share_of_its_oxygens_on_Si": 0.43, "share_of_its_oxygens_on_Hf": 0.71}, "Ta": {"effective_coordination_number": 5.14, "oxygen_bond_angstrom": 1.945, "share_of_its_oxygens_on_Si": 0.25, "share_of_its_oxygens_on_Hf": 0.71}}, "Si_O_Si_bridges": 41, "oxygens_on_one_Si": 13, "O_O_bonds": 0}, "structure_from_the_learned_potentials": {"cell_angstrom": [10.5, 10.5, 30.0], "elements": "O O O O O O O O O O Si O O Si O Si O Si Si Si O O Si O Si Si O O O O O O O O O Si Si Si Si O O O O Si Si Si Si O O O O O O Si O Si Si Si O Si Si O O O Si O O O O O O O O O Hf O O Hf O O O O Hf Hf O Hf Hf O O O O O O O Hf Hf Hf O O O Hf O O O O Hf O O O O O Hf Hf O O O O Hf O O O Hf Hf O O Hf Hf O O O Hf O Hf O O Hf Hf O Hf O Hf O O O O Ta Ta Ta O O O O Mg O O O O O Mg O Ta O O Ta O O O Ta O", "tags": "1111110101100110011011001100011111101000000011001010110101000101010000002122121222221111211211111221122111122212122222112121221122222111112122111111111111111111111111111", "positions_angstrom": [[10.494, 8.756, 14.037], [2.85, 7.665, 12.696], [7.364, 1.744, 12.595], [2.035, 0.265, 9.461], [9.718, 5.221, 11.548], [9.166, 6.346, 14.019], [4.453, 9.65, 7.029], [5.771, 10.374, 16.2], [8.537, 1.467, 6.58], [8.325, 9.659, 10.09], [4.136, 6.72, 12.628], [7.376, 3.233, 5.267], [0.946, 4.693, 7.269], [0.597, 0.762, 12.45], [5.81, 0.3, 10.935], [6.876, 3.673, 9.191], [5.668, 2.308, 6.792], [6.475, 8.682, 13.514], [1.719, 1.626, 10.046], [7.638, 4.477, 6.308], [7.553, 4.631, 10.277], [6.987, 2.119, 9.625], [7.037, 1.801, 6.053], [3.736, 7.984, 9.088], [5.961, 0.936, 12.41], [9.858, 10.072, 9.784], [4.227, 7.091, 6.681], [0.634, 2.072, 6.861], [2.06, 8.692, 7.163], [7.657, 8.649, 12.412], [3.809, 9.404, 14.695], [3.814, 5.3, 13.416], [0.701, 4.694, 13.616], [10.437, 10.347, 11.283], [8.323, 7.112, 10.501], [10.15, 5.696, 7.293], [7.568, 8.462, 10.818], [1.544, 3.213, 7.599], [5.978, 0.838, 9.44], [6.539, 0.26, 5.676], [0.088, 8.867, 8.995], [5.784, 6.479, 8.658], [7.687, 3.846, 7.806], [4.573, 2.698, 7.918], [4.751, 5.918, 17.156], [4.977, 7.259, 9.827], [0.469, 8.68, 7.413], [9.09, 5.178, 6.168], [4.514, 6.342, 11.079], [5.279, 3.87, 8.833], [5.446, 7.453, 13.315], [10.352, 9.984, 6.637], [1.359, 1.956, 11.577], [8.516, 2.166, 13.666], [9.738, 0.863, 8.768], [9.676, 5.037, 13.17], [5.798, 6.813, 7.051], [8.833, 5.643, 10.249], [4.536, 1.378, 8.874], [9.944, 0.983, 7.167], [3.575, 8.362, 7.499], [6.022, 8.342, 10.399], [6.461, 5.6, 6.222], [7.979, 1.729, 15.139], [6.073, 9.755, 6.892], [5.897, 10.182, 13.436], [9.519, 5.755, 8.786], [6.605, 8.215, 6.74], [3.15, 3.108, 7.258], [6.627, 10.364, 8.308], [1.504, 2.949, 9.186], [10.481, 7.232, 6.896], [4.598, 1.335, 22.915], [8.266, 7.035, 18.982], [1.096, 8.056, 24.305], [1.093, 9.31, 22.722], [9.93, 1.428, 13.361], [6.345, 5.472, 23.204], [10.0, 1.626, 17.47], [1.098, 6.584, 22.917], [6.344, 4.097, 24.675], [8.092, 9.312, 22.722], [9.846, 5.473, 23.205], [4.598, 2.804, 24.306], [3.866, 4.933, 16.19], [1.068, 0.371, 17.016], [1.108, 9.584, 20.672], [1.906, 2.142, 17.977], [8.095, 6.587, 22.914], [9.811, 3.014, 19.592], [2.956, 0.908, 16.123], [1.099, 4.059, 22.725], [2.481, 8.017, 20.381], [7.555, 2.085, 20.382], [3.43, 2.818, 16.633], [1.08, 6.27, 20.304], [4.014, 9.399, 16.696], [2.848, 1.657, 24.732], [2.845, 4.098, 24.683], [4.664, 2.672, 20.256], [9.046, 1.111, 19.303], [9.841, 1.658, 24.732], [2.848, 6.908, 24.733], [6.449, 5.069, 21.135], [5.371, 2.707, 15.351], [4.338, 8.993, 20.569], [2.951, 3.036, 14.558], [6.345, 9.348, 24.68], [8.096, 1.34, 22.906], [4.596, 6.587, 22.913], [9.942, 0.321, 21.029], [9.843, 0.222, 23.205], [4.606, 4.588, 20.503], [6.344, 6.906, 24.732], [9.846, 6.908, 24.731], [4.602, 9.311, 22.72], [4.593, 4.06, 22.724], [2.845, 0.222, 23.205], [1.238, 4.698, 19.052], [8.374, 9.578, 19.111], [1.095, 1.335, 22.922], [2.047, 8.592, 14.268], [4.597, 8.056, 24.304], [0.548, 9.978, 18.734], [2.846, 9.349, 24.674], [8.096, 2.806, 24.301], [8.254, 4.004, 20.66], [5.023, 2.123, 17.702], [8.096, 4.064, 22.719], [6.35, 1.655, 24.729], [8.095, 8.057, 24.306], [9.844, 4.1, 24.676], [6.348, 0.22, 23.204], [1.976, 9.141, 16.45], [1.896, 6.716, 15.085], [7.715, 8.564, 20.701], [5.766, 1.28, 19.494], [4.542, 10.025, 18.82], [1.096, 2.808, 24.309], [4.682, 1.837, 12.767], [2.847, 5.47, 23.209], [9.841, 9.349, 24.677], [0.705, 7.13, 18.447], [2.884, 10.482, 21.094], [4.419, 7.49, 17.014], [9.181, 7.997, 15.051], [6.48, 1.526, 16.339], [2.174, 4.919, 14.77], [2.852, 5.441, 21.084], [9.161, 7.003, 16.705], [7.393, 4.404, 18.894], [9.817, 5.366, 21.048], [4.662, 3.522, 13.716], [5.955, 7.773, 20.525], [1.738, 0.093, 13.384], [10.115, 8.084, 20.481], [8.719, 3.777, 13.567], [6.367, 5.763, 16.705], [3.413, 0.916, 14.094], [7.349, 1.301, 18.05], [7.977, 5.618, 17.669], [6.268, 10.288, 20.944], [9.378, 4.44, 17.159], [9.776, 8.256, 18.265], [7.381, 8.514, 14.87], [4.572, 5.33, 18.648], [1.458, 4.042, 16.336], [0.388, 3.477, 17.97], [9.818, 9.321, 16.558]]}, "structure_after_r2SCAN": {"cell_angstrom": [10.5, 10.5, 30.0], "elements": "O O O O O O O O O O Si O O Si O Si O Si Si Si O O Si O Si Si O O O O O O O O O Si Si Si Si O O O O Si Si Si Si O O O O O O Si O Si Si Si O Si Si O O O Si O O O O O O O O O Hf O O Hf O O O O Hf Hf O Hf Hf O O O O O O O Hf Hf Hf O O O Hf O O O O Hf O O O O O Hf Hf O O O O Hf O O O Hf Hf O O Hf Hf O O O Hf O Hf O O Hf Hf O Hf O Hf O O O O Ta Ta Ta O O O O Mg O O O O O Mg O Ta O O Ta O O O Ta O", "tags": "1111110101100110011011001100011111101000000011001010110101000101010000002122121222221111211211111221122111122212122222112121221122222111112122111111111111111111111111111", "positions_angstrom": [[10.39, 8.76, 14.02], [2.782, 7.692, 12.664], [7.212, 1.78, 12.6], [2.044, 0.28, 9.534], [9.7, 5.244, 11.543], [9.079, 6.329, 13.997], [4.453, 9.65, 7.029], [5.647, 10.388, 16.177], [8.537, 1.467, 6.58], [8.299, 9.661, 10.098], [4.049, 6.718, 12.611], [7.376, 3.233, 5.267], [0.946, 4.693, 7.269], [0.481, 0.786, 12.455], [5.774, 0.293, 10.925], [6.876, 3.673, 9.191], [5.668, 2.308, 6.792], [6.399, 8.659, 13.508], [1.649, 1.639, 10.077], [7.638, 4.477, 6.308], [7.546, 4.636, 10.274], [6.989, 2.117, 9.623], [7.037, 1.801, 6.053], [3.736, 7.984, 9.088], [5.842, 0.922, 12.407], [9.834, 10.062, 9.782], [4.227, 7.091, 6.681], [0.634, 2.072, 6.861], [2.06, 8.692, 7.163], [7.611, 8.62, 12.429], [3.701, 9.413, 14.68], [3.703, 5.308, 13.404], [0.604, 4.655, 13.623], [10.395, 10.335, 11.283], [8.309, 7.124, 10.48], [10.15, 5.696, 7.293], [7.545, 8.459, 10.829], [1.544, 3.213, 7.599], [5.978, 0.838, 9.44], [6.539, 0.26, 5.676], [0.088, 8.867, 8.995], [5.784, 6.479, 8.658], [7.687, 3.846, 7.806], [4.573, 2.698, 7.918], [4.603, 5.921, 17.155], [4.963, 7.247, 9.83], [0.469, 8.68, 7.413], [9.09, 5.178, 6.168], [4.46, 6.333, 11.069], [5.279, 3.87, 8.833], [5.366, 7.435, 13.302], [10.352, 9.984, 6.637], [1.224, 1.994, 11.584], [8.381, 2.185, 13.652], [9.738, 0.863, 8.768], [9.598, 5.027, 13.157], [5.798, 6.813, 7.051], [8.822, 5.654, 10.244], [4.536, 1.378, 8.874], [9.944, 0.983, 7.167], [3.575, 8.362, 7.499], [5.998, 8.33, 10.416], [6.461, 5.6, 6.222], [7.856, 1.766, 15.132], [6.073, 9.755, 6.892], [5.826, 10.158, 13.414], [9.519, 5.755, 8.786], [6.605, 8.215, 6.74], [3.15, 3.108, 7.258], [6.627, 10.364, 8.308], [1.504, 2.949, 9.186], [10.481, 7.232, 6.896], [4.392, 1.331, 22.901], [8.094, 7.058, 18.943], [0.889, 8.052, 24.29], [0.887, 9.306, 22.707], [9.778, 1.42, 13.338], [6.138, 5.467, 23.19], [9.843, 1.604, 17.457], [0.892, 6.58, 22.902], [6.138, 4.093, 24.66], [7.885, 9.308, 22.707], [9.639, 5.469, 23.19], [4.391, 2.8, 24.292], [3.72, 4.942, 16.184], [0.908, 0.354, 16.986], [0.923, 9.594, 20.663], [1.735, 2.156, 17.939], [7.888, 6.583, 22.9], [9.616, 3.028, 19.558], [2.826, 0.91, 16.118], [0.892, 4.054, 22.71], [2.302, 8.027, 20.39], [7.374, 2.092, 20.368], [3.287, 2.815, 16.634], [0.894, 6.271, 20.304], [3.892, 9.405, 16.683], [2.641, 1.653, 24.718], [2.638, 4.093, 24.668], [4.483, 2.685, 20.228], [8.875, 1.129, 19.283], [9.634, 1.654, 24.717], [2.641, 6.904, 24.718], [6.249, 5.066, 21.122], [5.221, 2.695, 15.33], [4.143, 9.003, 20.553], [2.828, 3.043, 14.558], [6.138, 9.344, 24.666], [7.889, 1.336, 22.892], [4.389, 6.582, 22.899], [9.753, 0.324, 21.011], [9.636, 0.218, 23.191], [4.409, 4.593, 20.501], [6.138, 6.901, 24.717], [9.639, 6.904, 24.716], [4.395, 9.307, 22.705], [4.386, 4.055, 22.709], [2.638, 0.218, 23.19], [1.03, 4.709, 19.042], [8.224, 9.587, 19.093], [0.888, 1.33, 22.907], [1.948, 8.602, 14.232], [4.39, 8.052, 24.29], [0.425, 9.973, 18.71], [2.639, 9.345, 24.659], [7.889, 2.802, 24.286], [8.06, 4.01, 20.644], [4.889, 2.143, 17.682], [7.889, 4.06, 22.704], [6.144, 1.651, 24.715], [7.888, 8.052, 24.291], [9.637, 4.095, 24.662], [6.141, 0.215, 23.19], [1.856, 9.14, 16.421], [1.787, 6.736, 15.032], [7.517, 8.588, 20.674], [5.589, 1.296, 19.482], [4.365, 10.037, 18.794], [0.889, 2.804, 24.294], [4.543, 1.799, 12.75], [2.64, 5.466, 23.195], [9.634, 9.345, 24.662], [0.555, 7.143, 18.441], [2.692, 10.492, 21.075], [4.283, 7.495, 17.014], [9.081, 7.979, 15.024], [6.347, 1.541, 16.33], [2.065, 4.928, 14.779], [2.65, 5.443, 21.072], [9.029, 7.009, 16.693], [7.228, 4.445, 18.879], [9.615, 5.378, 21.032], [4.53, 3.51, 13.686], [5.764, 7.79, 20.498], [1.608, 0.13, 13.408], [9.945, 8.092, 20.452], [8.606, 3.786, 13.512], [6.205, 5.754, 16.685], [3.289, 0.931, 14.108], [7.182, 1.288, 18.051], [7.821, 5.631, 17.635], [6.074, 10.299, 20.929], [9.2, 4.416, 17.125], [9.624, 8.259, 18.254], [7.27, 8.48, 14.881], [4.405, 5.334, 18.644], [1.302, 4.08, 16.334], [0.218, 3.482, 17.944], [9.701, 9.326, 16.536]]}, "run_times": ["melt and quench of 2 cells with the learned potential PET-MAD, 64 runs (169 atoms): 2,224 to 4,476 s each on 4 vCPUs (AMD EPYC, Intel Xeon).", "r²SCAN relaxation, 128 runs (169 atoms): 119 to 1,225 s each on 16 vCPUs (AMD EPYC, Intel Xeon).", "HSE06 single point, 4 runs (169 atoms): 440 to 830 s each on 16 vCPUs (AMD EPYC, Intel Xeon)."]}